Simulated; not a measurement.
{"formula": "Hg3O2Cl2", "space_group": "P2_1/c", "property": "large polarons", "method": {"name": "r²SCAN, by Fröhlich's model and Feynman's solution of it, from the band masses, the Born charges and the vibrations at Γ", "program": "dft", "known_error": "In our tests on six simple semiconductors and halides, the electrons' coupling lay within 20% of the value that follows from measurements in five (listed by Devreese, arXiv:cond-mat/0004497) and was half of it in CuCl (whose measured phonon we took from memory), and holes, edges of d or f bands and compounds of Pb, Bi or Po weren't tested."}, "notes": ["Spin–orbit coupling is left out. Where an edge is made of the levels of Hg, other than s levels, it can change that carrier's mass severalfold, and the other values change with the mass.", "Masses are in electron masses, at the polar phonons' energy from each band edge, and α is the Fröhlich coupling. The model leaves out short-range forces, which can trap a carrier whatever its α.", "Here k is in the reciprocal vectors of the cell that is given."], "caution": "Some of these results are doubtful; see the notes after them.", "values": {"electron_frohlich_coupling": 1.41, "electron_polaron_binding_meV": 37, "electron_polaron_mass_m_e": 0.37, "hole_frohlich_coupling": null, "hole_polaron_binding_meV": null, "hole_polaron_mass_m_e": null, "mean_longitudinal_polar_phonon_meV": 26}, "structure": {"cell": {"a": 6.314, "b": 6.947, "c": 6.903, "beta": 113.52}, "sites": [["Hg", "2a", 0, 0, 0], ["Hg", "4e", 0.4188, 0.1388, 0.7643], ["O", "4e", 0.3283, 0.1039, 0.0625], ["Cl", "4e", 0.2161, 0.6234, 0.9523]], "relaxed_in": "r²SCAN", "starting_structure": "a calculated one from the Materials Project"}, "ground_state": {"method": "r²SCAN", "program": "dft", "energy_above_hull_meV_per_atom": 9, "magnetic_order": "none"}, "notes_on_the_results": {"notes": ["ε∞ is 5.65 and ε₀ is 15.0, and 1/ε∞ − 1/ε₀, as a mean over directions, is 0.109. The longitudinal polar modes that screen most lie between 9 and 65 meV. One mean stands for them only roughly.", "Electrons, at Γ: the conductivity mass is 0.28, and α uses ⟨√m⟩² = 0.28. Summed over the polar modes, α is 1.41, and with a mean phonon of 26 meV the length √(ħ/2mω) is 22.8 Å. The polaron is bound by 37.0 meV, and its mass is 0.37.", "Holes, at a point near k = (0.49, 0.36, 0): the conductivity mass is 1.4, and α uses ⟨√m⟩² = 1.5. Summed over the polar modes, α is 3.30, and with a mean phonon of 26 meV the length √(ħ/2mω) is 10.0 Å. The polaron is bound by 88.4 meV, and its mass is 3.1. With the band's anisotropy, the coupling is taken to add to the polaron's mass as α = 3.68 would in a round band. By direction and band, the masses run from about 0.94 to 4.1 or more, so one mass stands for them only roughly. None of these numbers for the holes counts as a value, since in r²SCAN another valley at Γ, or a flat stretch of the band, lies within 0.05 eV of their edge, and the model leaves that out.", "The lowest vibration at Γ, at 15 cm⁻¹, is too near zero to tell whether the crystal would distort.", "With so narrow a calculated gap, ε∞ and a light band's mass can be far off, and the polarons' values with them.", "The remaining notes are on the crystal's structure and ground state.", "Another structure of this formula, a measured one (COD 2106236) in space group P2_1/c too but with its atoms arranged differently, lies 8 meV per atom below the crystal.", "At its size, the gap in r²SCAN is typically 20 to 40% too narrow, by our tests, and can be under half the real one."]}, "run_times": {"this_property": ["r²SCAN DFPT Γ-point phonons, permittivity and Born charges with their ground state (14 atoms, 150 k-points, 504-point k-mesh for the density and further k-points of its own for the field's response): 7.6 min on 16 vCPUs (Intel Xeon).", "r²SCAN DFPT Γ-point phonons with their ground state (14 atoms, 560 k-points): 10 s on one H100 GPU.", "r²SCAN single point with band energies, 2 runs (14 atoms, 90 k-points): 17 s (bands at 105 k-points) and 21 s (bands at 393 k-points) on 16 vCPUs (Intel Xeon).", "r²SCAN single point with band energies, 3 runs (14 atoms, 90 k-points): from 34 s (bands at 1 k-point) to 38 s (bands at 15 k-points) on 4 vCPUs (Intel Xeon), summing to 1.8 min.", "Together these used 2.3 vCPU-hours and 10 s of an H100."]}}